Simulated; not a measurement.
{"material": "amorphous SiO₂/largely crystalline HfO₂ with an oxide layer of 50% Gd and 50% Y", "family": "dipole layers between amorphous silica and largely crystalline hafnia", "design": {"dopant": "Y", "codopant": "Gd", "share": 50}, "added_cations_1e14_per_cm2": {"Gd": 3.63, "Y": 3.63}, "method": "Learned potentials made this structure. NEP89 quenched the two films, and PET-MAD relaxed them, and then, with every mass set to 25 u, melted the middle of the stack at 5000 K, held it at 3200 K for 4.5 ps, cooled it to 1400 K in 9 ps and then to 100 K, and relaxed it. r²SCAN in VASP at 420 eV (PAW, Γ point, dipole correction) then relaxed it for up to 12 steps, towards 0.12 eV/Å. Atoms tagged 0 stayed where the potentials put them, and those tagged 2 moved as one body. A threshold shift is the vacuum step of a blank, which is the same stack with a layer of HfO₂, less this stack's. The learned potential is poor for open 4f shells, so it melted Y in place of Gd, and only the DFT relaxation tells the two apart. There Gd is trivalent, with its 4f electrons held in the core, so their levels are left out of the gap. Our DFT code has no PAW file of Eu, Gd or Yb with 4f in the core, so VASP calculated these cells. The undoped ones are our DFT code's.", "check_against_measurements": "This method missed its check: for six elements, differences between mean shifts were 0.32 V off, where 0.25 was allowed and predicting no change gives 0.44. That supports a large change's direction, and not its size. The other quantities are unchecked. Measured with Gd alone, in other stacks: about −0.35 V from a cap of unknown dose, though +0.11 V without the gate's silicon overlayer (Caraveo-Frescas et al., Applied Physics Letters, 2012). Measured with Y alone, in other stacks: −0.14 V for 0.1 nm of its oxide, and −0.22 V for 0.7 nm (Zheng et al., IEEE Transactions on Electron Devices, 2022).", "limits": "There is no silicon channel, gate metal or fixed charge, and the layer was put at the interface by hand. The potentials have no explicit long-range electrostatics. PET-MAD's energies favour large dipoles more than r²SCAN's do, so it probably exaggerates differences between layers. The slab's free faces can set its gap. The melt's height is fixed by an assumed volume for each oxide, which the added thickness mostly repeats.", "note": "This is one small glass. Its step scatters from glass to glass by 0.6 to 1.2 V, depending on the layer, so only the mean of many is a prediction. A state's shares are of its weight inside VASP's PAW spheres, and another division would give other shares.", "zero_of_the_shifts": "The blank only adds HfO₂ to HfO₂, which should shift nothing, yet its vacuum step lies 0.26 ± 0.05 V from that of the stack with no layer, for an unknown cause. So the zero of these shifts is unsure by about that much, and those from the blank were mostly more negative than the measured ones.", "threshold_shift_of_all_cells_V": {"mean": -0.5, "standard_error": 0.072, "cells": 128, "mean_from_the_stack_with_no_layer": -0.236}, "r2SCAN": {"vacuum_step_hafnia_less_silica_eV": -2.705, "slab_gap_eV": 3.32, "highest_filled_state_shares": {"Si": 0.01, "O": 0.92, "Hf": 0.01, "Y": 0.01, "Gd": 0.05}, "lowest_empty_state_shares": {"Si": 0.0, "O": 0.23, "Hf": 0.77, "Y": 0.0, "Gd": 0.0}, "threshold_shift_V": 0.4, "largest_force_left_eV_per_angstrom": 0.082, "dopants": {"Gd": {"effective_coordination_number": 6.02, "oxygen_bond_angstrom": 2.341, "share_of_its_oxygens_on_Si": 0.48, "share_of_its_oxygens_on_Hf": 0.67}, "Y": {"effective_coordination_number": 5.04, "oxygen_bond_angstrom": 2.247, "share_of_its_oxygens_on_Si": 0.45, "share_of_its_oxygens_on_Hf": 0.6}}, "Si_O_Si_bridges": 38, "oxygens_on_one_Si": 20, "O_O_bonds": 0}, "structure_from_the_learned_potentials": {"cell_angstrom": [10.5, 10.5, 29.0], "elements": "Si O Si Si Si O O Si O O Si O O O O O Si O Si O O O O Si O Si Si O O O O Si O O O Si Si Si O O O Si Si Si Si O Si O O O O O O Si O O Si O O O O O O O O O Si O O Si O O Hf Hf O O O O Hf O Hf O O O O O O O Hf O O O O Hf Hf O O O Hf Hf O O Hf Hf O O O Hf O O O O O O O Hf Hf O Hf O O O O O O O O Hf O Hf O Hf Hf O O Hf O Hf O Hf O Hf Hf O O O O O O O Y O O O Y Gd Gd O O Gd Gd O Y Y", "tags": "00010100000110000111010101100011010000111011011010101100001101001110101121222121112211121121222212212221221122112221221111221112121121122122111111111111111111111111", "positions_angstrom": [[4.517, 4.554, 6.068], [3.075, 4.313, 6.762], [4.161, 9.939, 6.086], [8.801, 9.266, 14.404], [8.043, 7.101, 6.151], [4.297, 0.675, 10.106], [4.951, 3.144, 5.412], [3.866, 0.668, 8.566], [1.1, 3.578, 8.428], [8.564, 9.489, 8.517], [5.426, 1.963, 6.429], [7.586, 8.747, 10.857], [5.648, 6.418, 12.103], [9.339, 2.092, 8.157], [1.422, 2.11, 6.321], [8.844, 5.83, 5.555], [1.598, 0.598, 6.902], [7.286, 4.54, 11.08], [4.272, 10.254, 11.431], [8.083, 7.803, 14.065], [9.036, 8.365, 6.213], [2.633, 2.725, 12.22], [6.899, 2.22, 6.994], [1.625, 1.98, 15.702], [2.257, 0.732, 8.38], [5.86, 5.302, 10.958], [8.852, 9.383, 10.123], [7.51, 6.721, 7.649], [4.508, 1.939, 7.783], [8.569, 0.456, 6.26], [0.108, 7.166, 12.808], [0.172, 7.156, 11.161], [5.689, 4.797, 7.175], [2.393, 1.121, 14.448], [2.621, 10.382, 5.866], [6.006, 6.187, 7.948], [9.541, 4.578, 6.27], [8.461, 1.982, 6.775], [5.054, 2.901, 13.184], [5.748, 6.007, 9.512], [1.693, 6.799, 10.846], [9.264, 9.726, 7.05], [2.04, 1.355, 12.801], [5.033, 7.074, 16.585], [1.624, 3.633, 6.876], [0.455, 1.32, 12.536], [9.44, 0.753, 12.246], [5.227, 0.574, 5.614], [4.495, 4.395, 11.143], [0.638, 4.596, 6.011], [9.174, 4.644, 12.93], [5.017, 7.252, 7.227], [8.386, 1.757, 12.998], [3.868, 3.753, 12.529], [9.304, 4.631, 7.904], [4.519, 5.859, 5.077], [5.155, 7.275, 5.6], [0.322, 10.137, 7.094], [9.142, 0.418, 10.7], [3.247, 4.968, 13.421], [6.736, 7.377, 5.216], [3.638, 6.428, 16.172], [4.384, 8.617, 5.179], [4.37, 9.854, 7.725], [10.214, 8.534, 10.428], [9.652, 3.547, 10.374], [8.905, 4.684, 11.296], [8.979, 3.137, 5.754], [4.991, 8.732, 16.305], [10.008, 3.449, 8.789], [2.864, 0.079, 12.234], [9.488, 6.083, 10.744], [3.643, 2.936, 22.402], [1.573, 6.851, 19.644], [8.886, 1.525, 21.917], [3.645, 1.563, 23.877], [1.896, 4.054, 22.1], [8.544, 2.147, 17.092], [0.144, 2.939, 22.398], [0.011, 5.789, 19.981], [5.587, 1.701, 19.686], [2.536, 0.088, 19.182], [5.392, 1.525, 21.916], [3.641, 6.823, 23.848], [6.512, 5.368, 19.371], [8.889, 7.194, 18.385], [2.517, 9.666, 16.61], [1.898, 9.31, 22.088], [3.762, 9.221, 18.253], [10.229, 0.152, 18.89], [7.144, 4.384, 23.921], [0.478, 6.229, 15.455], [3.64, 4.381, 23.923], [0.147, 8.194, 22.369], [5.392, 5.532, 23.486], [8.892, 4.051, 22.106], [0.238, 8.657, 20.341], [3.649, 9.62, 23.907], [8.896, 0.269, 23.494], [9.482, 6.264, 14.13], [5.391, 4.051, 22.11], [0.146, 4.384, 23.915], [7.146, 8.19, 22.373], [4.9, 6.326, 19.891], [0.143, 6.823, 23.84], [5.389, 6.778, 21.894], [5.199, 0.672, 15.198], [8.404, 6.029, 19.893], [5.401, 9.308, 22.091], [1.896, 6.783, 21.89], [3.464, 8.075, 20.153], [3.859, 2.672, 20.217], [7.141, 1.566, 23.878], [0.148, 9.621, 23.907], [0.145, 1.565, 23.868], [1.096, 0.233, 20.335], [3.648, 8.191, 22.37], [7.141, 6.824, 23.849], [0.291, 9.608, 16.997], [5.905, 2.5, 17.93], [0.896, 3.208, 14.92], [8.85, 4.527, 18.461], [8.888, 6.78, 21.891], [7.15, 9.62, 23.912], [0.508, 2.383, 20.105], [6.274, 6.138, 16.313], [1.008, 7.811, 17.94], [1.895, 5.532, 23.479], [8.668, 9.541, 17.339], [7.141, 2.937, 22.404], [1.296, 4.974, 17.707], [8.635, 9.227, 19.276], [8.893, 5.531, 23.481], [6.994, 2.798, 15.179], [7.319, 7.926, 20.279], [5.398, 0.269, 23.495], [1.899, 1.527, 21.915], [10.079, 5.84, 17.327], [8.896, 9.308, 22.089], [1.899, 0.269, 23.492], [7.509, 0.387, 19.359], [3.788, 9.81, 15.007], [6.353, 1.569, 13.777], [4.033, 8.372, 13.752], [7.678, 10.35, 14.856], [4.414, 8.689, 11.148], [4.899, 7.403, 18.235], [10.104, 8.895, 15.296], [7.126, 2.829, 20.359], [5.541, 0.116, 12.417], [2.274, 4.974, 15.547], [2.577, 2.69, 16.795], [3.156, 5.427, 19.622], [9.369, 9.823, 12.999], [2.236, 3.389, 18.948], [3.357, 6.961, 12.166], [9.188, 2.76, 15.036], [8.896, 4.932, 15.815], [0.455, 0.998, 16.224], [7.018, 4.208, 17.057], [6.902, 0.588, 16.91], [5.144, 0.0, 18.511], [6.35, 8.426, 12.474], [8.932, 2.217, 19.212]]}, "structure_after_r2SCAN": {"cell_angstrom": [10.5, 10.5, 29.0], "elements": "Si O Si Si Si O O Si O O Si O O O O O Si O Si O O O O Si O Si Si O O O O Si O O O Si Si Si O O O Si Si Si Si O Si O O O O O O Si O O Si O O O O O O O O O Si O O Si O O Hf Hf O O O O Hf O Hf O O O O O O O Hf O O O O Hf Hf O O O Hf Hf O O Hf Hf O O O Hf O O O O O O O Hf Hf O Hf O O O O O O O O Hf O Hf O Hf Hf O O Hf O Hf O Hf O Hf Hf O O O O O O O Y O O O Y Gd Gd O O Gd Gd O Y Y", "tags": "00010100000110000111010101100011010000111011011010101100001101001110101121222121112211121121222212212221221122112221221111221112121121122122111111111111111111111111", "positions_angstrom": [[4.517, 4.554, 6.068], [3.075, 4.313, 6.762], [4.161, 9.939, 6.086], [8.876, 9.261, 14.31], [8.043, 7.101, 6.151], [4.3, 0.694, 10.102], [4.951, 3.144, 5.412], [3.866, 0.668, 8.566], [1.1, 3.578, 8.428], [8.564, 9.489, 8.517], [5.426, 1.963, 6.429], [7.642, 8.826, 10.913], [5.712, 6.411, 12.103], [9.339, 2.092, 8.157], [1.422, 2.11, 6.321], [8.844, 5.83, 5.555], [1.598, 0.598, 6.902], [7.304, 4.508, 11.066], [4.262, 10.238, 11.394], [8.177, 7.792, 13.966], [9.036, 8.365, 6.213], [2.678, 2.718, 12.162], [6.899, 2.22, 6.994], [1.704, 1.986, 15.668], [2.257, 0.732, 8.38], [5.898, 5.304, 10.943], [8.896, 9.395, 10.104], [7.51, 6.721, 7.649], [4.508, 1.939, 7.783], [8.569, 0.456, 6.26], [0.202, 7.106, 12.737], [0.197, 7.116, 11.077], [5.689, 4.797, 7.175], [2.46, 1.139, 14.401], [2.621, 10.382, 5.866], [6.006, 6.187, 7.948], [9.541, 4.578, 6.27], [8.461, 1.982, 6.775], [5.096, 2.903, 13.116], [5.769, 6.031, 9.516], [1.699, 6.743, 10.696], [9.264, 9.726, 7.05], [2.07, 1.367, 12.764], [5.127, 7.105, 16.498], [1.624, 3.633, 6.876], [0.473, 1.399, 12.562], [9.502, 0.764, 12.185], [5.227, 0.574, 5.614], [4.508, 4.428, 11.107], [0.638, 4.596, 6.011], [9.216, 4.628, 12.902], [5.017, 7.252, 7.227], [8.384, 1.733, 12.887], [3.9, 3.754, 12.479], [9.304, 4.631, 7.904], [4.519, 5.859, 5.077], [5.155, 7.275, 5.6], [0.322, 10.137, 7.094], [9.266, 0.428, 10.636], [3.279, 4.961, 13.379], [6.736, 7.377, 5.216], [3.732, 6.414, 16.155], [4.384, 8.617, 5.179], [4.37, 9.854, 7.725], [10.238, 8.508, 10.382], [9.673, 3.521, 10.379], [8.919, 4.661, 11.275], [8.979, 3.137, 5.754], [5.014, 8.755, 16.204], [10.008, 3.449, 8.789], [2.838, 0.06, 12.182], [9.479, 6.066, 10.715], [3.66, 2.886, 22.262], [1.631, 6.845, 19.518], [8.903, 1.475, 21.776], [3.662, 1.513, 23.736], [1.912, 4.004, 21.96], [8.578, 2.125, 16.988], [0.161, 2.889, 22.257], [0.055, 5.796, 19.816], [5.598, 1.678, 19.557], [2.495, -0.012, 19.056], [5.408, 1.475, 21.776], [3.658, 6.773, 23.707], [6.543, 5.345, 19.253], [8.916, 7.165, 18.27], [2.544, 9.657, 16.492], [1.915, 9.26, 21.948], [3.778, 9.192, 18.122], [10.224, 0.109, 18.788], [7.16, 4.334, 23.78], [0.521, 6.272, 15.395], [3.657, 4.331, 23.782], [0.163, 8.143, 22.228], [5.408, 5.482, 23.346], [8.908, 4.001, 21.965], [0.257, 8.622, 20.225], [3.666, 9.57, 23.766], [8.913, 0.219, 23.354], [9.543, 6.256, 14.061], [5.408, 4.001, 21.97], [0.162, 4.334, 23.775], [7.163, 8.14, 22.232], [4.954, 6.324, 19.758], [0.159, 6.773, 23.7], [5.406, 6.728, 21.754], [5.236, 0.661, 15.093], [8.431, 5.998, 19.761], [5.417, 9.258, 21.951], [1.912, 6.733, 21.75], [3.493, 8.044, 20.037], [3.865, 2.635, 20.113], [7.157, 1.516, 23.737], [0.164, 9.571, 23.766], [0.162, 1.515, 23.727], [1.096, 0.185, 20.225], [3.664, 8.141, 22.23], [7.157, 6.774, 23.708], [0.359, 9.624, 16.91], [5.924, 2.486, 17.826], [1.01, 3.244, 14.905], [8.892, 4.503, 18.374], [8.904, 6.73, 21.751], [7.167, 9.57, 23.771], [0.504, 2.346, 20.008], [6.39, 6.211, 16.195], [1.066, 7.817, 17.843], [1.912, 5.482, 23.339], [8.695, 9.508, 17.215], [7.157, 2.887, 22.263], [1.352, 4.968, 17.595], [8.64, 9.192, 19.126], [8.91, 5.481, 23.341], [7.035, 2.758, 15.09], [7.337, 7.886, 20.155], [5.415, 0.219, 23.355], [1.916, 1.477, 21.774], [10.13, 5.816, 17.244], [8.912, 9.258, 21.949], [1.916, 0.219, 23.352], [7.499, 0.338, 19.234], [3.813, 9.823, 14.902], [6.385, 1.56, 13.682], [4.017, 8.365, 13.683], [7.71, 10.32, 14.715], [4.43, 8.682, 11.082], [5.009, 7.443, 18.145], [10.169, 8.917, 15.229], [7.138, 2.794, 20.242], [5.512, 0.102, 12.399], [2.324, 5.04, 15.462], [2.654, 2.606, 16.806], [3.214, 5.427, 19.496], [9.503, 9.836, 12.942], [2.239, 3.396, 18.88], [3.359, 6.935, 12.048], [9.27, 2.727, 14.921], [8.986, 4.898, 15.725], [0.501, 1.009, 16.139], [7.055, 4.202, 16.936], [6.912, 0.558, 16.787], [5.102, 0.004, 18.417], [6.358, 8.425, 12.468], [8.938, 2.178, 19.105]]}, "run_times": ["melt and quench of 2 cells with the learned potential PET-MAD, 64 runs (164 atoms): 1,919 to 4,267 s each on 4 vCPUs (AMD EPYC, Intel Xeon).", "r²SCAN relaxation in VASP, 128 runs (164 atoms): 941 to 3,904 s each on 16 vCPUs (AMD EPYC, Intel Xeon).", "HSE06 single point in VASP, 4 runs (164 atoms): 1,253 to 2,311 s each on 16 vCPUs (AMD EPYC, Intel Xeon)."]}